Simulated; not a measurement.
{"formula": "Nb6W5Fe", "space_group": "Immm", "property": "altermagnetism and spin splitting", "method": {"name": "r²SCAN", "program": "dft", "known_error": "Its classing of a given order agreed with a second analysis for all 137 antiferromagnets in our tests, so it is as sure as the calculated order and structure."}, "notes": ["In the calculated order, spins are opposed in all of the Fe–Fe pairs at 4.54 Å and in none at 6.42 Å. The real crystal's pattern can be another.", "The values leave out spin–orbit coupling.", "The remaining notes are on the crystal's structure and ground state.", "r²SCAN puts the magnetic metals Cr, Fe and Co too low in energy beside many of their compounds, so one that has been made can seem unstable, most of all where that element is among its competing phases.", "r²SCAN can give a metal moments that are too large, or that the real one lacks, and can choose the wrong order."], "values": {"is_altermagnet": false, "largest_spin_moment_within_a_sphere_μB": 2.15}, "structure": {"cell": {"a": 4.539, "b": 6.419, "c": 13.612}, "sites": [["Nb", "4g", 0, 0.2519, 0], ["Nb", "8l", 0, 0.249, 0.3345], ["W", "2b", 0, 0.5, 0.5], ["W", "4i", 0, 0, 0.1664], ["W", "4j", 0.5, 0, 0.3341], ["Fe", "2c", 0.5, 0.5, 0]], "relaxed_in": "r²SCAN", "starting_structure": "a guess, made by putting other elements into a known structure and scaling its cell"}, "ground_state": {"method": "r²SCAN", "program": "dft", "energy_above_hull_meV_per_atom": 60, "magnetic_order": "antiferromagnetic"}, "notes_on_the_results": {"notes": ["It isn't an altermagnet, since a translation takes one spin's atoms to the other's, which makes the two spins' bands the same at every k-point. None of the orders that were searched is one."]}}